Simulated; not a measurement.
{"formula": "Sc3As2Te", "space_group": "I4/mmm", "property": "orbital make-up of the electronic states", "method": {"name": "r²SCAN, with Löwdin's projections of the states", "program": "our DFT code", "known_error": "In our tests on 61 crystals, our DFT code and VASP agreed within 0.05 eV on a centre and 1 point on a share nine times in ten, but another choice of orbitals often changes a share by 10 to 60% of itself, and typically moves a centre by 0.1 eV, or by 0.3 for an early metal's d and 0.7 for a metal's p."}, "notes": ["Our DFT code projects the states on free atoms' orbitals, made orthogonal by Löwdin's method, and our own script averages over energy, so counts and shares are approximate.", "A shell's centre is the mean energy of the middle 80% of its filled states, over all its element's atoms, and its marks are the means around their 10% and 90% points. Its count includes its share of the bonds, so a formally empty shell has one too.", "Energies are from the Fermi level, and states are counted down to −17 eV. A shell may have gaps between its marks, so its centre is a mean and needn't be a level. Weight in a distant band can pull a mark far out, and the centre too.", "Densities of states are of both spins, and are converged to about 5%, except beside narrow peaks and in dips. Those at the Fermi level are averaged over about 0.1 eV, so beside a steep edge they take in its tail.", "The rest of the states lies in shells that aren't named, such as most elements' outer s, or in no orbital, as between the atoms. Most metals' empty p shells aren't projected on, so their neighbours' counts and shares take in part of that weight.", "The d shell of Sc is wide enough to take in part of the neighbours' states, so its weight in the filled states and at the Fermi level can be too high.", "These states are calculated without spin–orbit coupling, which would split Te 5p."], "caution": "The crystal's structure or ground state is in some doubt; see the notes after the results.", "values": {"filled_shells": {"Sc 3d": {"electrons_per_atom": 1.8, "centre_eV": -3.04, "lower_mark_eV": null, "upper_mark_eV": -0.6}, "As 4s": {"electrons_per_atom": 1.6, "centre_eV": -11.22, "lower_mark_eV": -11.7, "upper_mark_eV": -10.4}, "As 4p": {"electrons_per_atom": 4.1, "centre_eV": -3.11, "lower_mark_eV": -4.9, "upper_mark_eV": -2.0}, "Te 5s": {"electrons_per_atom": 1.7, "centre_eV": -12.93, "lower_mark_eV": -13.4, "upper_mark_eV": -11.8}, "Te 5p": {"electrons_per_atom": 4.6, "centre_eV": -4.55, "lower_mark_eV": -5.8, "upper_mark_eV": -2.8}}, "states_at_the_fermi_level_per_eV_per_atom": 0.32, "mean_states_per_eV_per_atom_in_ranges_from_the_fermi_level": {"−1.5 to 0 eV": 0.15, "−0.3 to 0 eV": 0.26, "0 to 0.3 eV": 0.38, "0 to 1.5 eV": 0.93}, "shares_at_the_fermi_level_percent": {"Sc 3d": 84, "As 4p": 6, "Te 5p": 3, "the rest": 6}, "states_at_the_fermi_level_per_eV_per_atom_of_its_element": {"Sc 3d": 0.54, "As 4s": 0.002, "As 4p": 0.061, "Te 5s": 0.004, "Te 5p": 0.059}}, "structure": {"cell": {"a": 3.979, "c": 16.777}, "sites": [["Sc", "2a", 0, 0, 0], ["Sc", "4e", 0, 0, 0.3234], ["As", "4e", 0, 0, 0.1644], ["Te", "2b", 0, 0, 0.5]], "relaxed_in": "r²SCAN", "starting_structure": "a calculated one from the Alexandria database"}, "ground_state": {"method": "r²SCAN", "program": "our DFT code", "energy_above_hull_meV_per_atom": 89, "magnetic_order": "none"}, "notes_on_the_results": {"notes": ["Part of Sc 3d lies far down, among the s bands, which pull its lower mark down to −7.8 eV, so that isn't given as a value.", "Within 1.5 eV of the Fermi level the density of states, per eV and atom and averaged over about 0.1 eV, is highest (1.94) at the upper end of that range. Within 1.5 eV of the Fermi level it is lowest (0.085) at −1.00 eV.", "The remaining notes are on the crystal's structure and ground state.", "The crystal lies 89 meV per atom above another structure of this formula, one built by analogy with a form of Sc₃P₂Te, in space group P6_3/mmc."]}, "run_times": {"this_property": ["Our DFT code, r²SCAN single point with density of states (6 atoms, 9×9×9 k-mesh, 17×17×17 k-mesh for the density of states): 16 s on 16 vCPUs (AMD EPYC)."]}}